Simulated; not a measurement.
{"formula": "Sc6Ga2CO", "space_group": "P4/mmm", "property": "surface energy and work function", "of": {"face": "(1 0 1)", "termination": "half a plane of Sc2O, with ScGa at 1.00 Å beneath it as cut"}, "method": {"name": "r²SCAN on a slab", "program": "dft", "known_error": "In our r²SCAN tests, work functions were 0.2 eV too low on average and up to 0.7 (37 faces of 16 crystals), and five elements' mean surface energies within 21% of measurement; compounds' are untested."}, "notes": ["The surface stress is rough: in our test on one face of a metal, it went from 0.8 to 1.9 N/m with the mesh and the thickness.", "The cut leaves half of one plane on each side, and a face that ends in a whole plane can have very different values.", "The cut breaks 23.1 Sc–Ga (3.08 to 3.15 Å), 23.1 Sc–Sc (3.11 to 3.12 Å), 6.9 Sc–O (2.20 Å) and 2.3 Sc–C (2.20 Å) bonds per nm², for the two new faces together.", "The slab is bare and stoichiometric. A learned potential (PET-OMat) chose its cut and starting positions, from which r²SCAN relaxed it. A reconstruction may have been missed, and no other thickness was tried."], "structure": {"cell": {"a": 4.404, "c": 8.801}, "sites": [["Sc", "2e", 0, 0.5, 0.5], ["Sc", "2f", 0, 0.5, 0], ["Sc", "2g", 0, 0, 0.2495], ["Ga", "2h", 0.5, 0.5, 0.2555], ["C", "1a", 0, 0, 0], ["O", "1b", 0, 0, 0.5]], "relaxed_in": "r²SCAN", "starting_structure": "a calculated one from the Alexandria database", "slab": {"atoms": 60, "thickness_A": 11.8, "surface_cell": {"a": 8.81, "b": 9.84, "gamma": 90.0}}}, "values": {"surface_energy_J_per_m2": 1.67, "work_function_eV": 3.21, "tensile_surface_stress_averaged_over_directions_N_per_m": 0.8, "outer_atoms_move_out_from_slab_middle_A": {"Sc": -0.19, "O": -0.27}}, "ground_state": {"method": "r²SCAN", "program": "dft", "energy_above_hull_meV_per_atom": 23, "magnetic_order": "none"}, "notes_on_the_results": {"notes": ["Another cut of this face gives 1.67 J/m², as the mean of its two sides.", "Another cut of this face gives 1.65 J/m², as the mean of its two sides.", "The remaining notes are on the crystal's structure and ground state.", "The crystal lies 23 meV per atom above another structure of this formula, one built by analogy with a form of Sc₆Al₂CO, in space group Fm-3m."]}, "run_times": {"this_property": ["The learned potential PET-OMat, first guess at the structure, which DFT may not use (10 atoms): 9 s on 4 vCPUs (AMD EPYC).", "The learned potential PET-OMat, screening and relaxations of candidate slabs, 3 runs (at most 112 atoms): from 24 s (1 face) to 5.5 min (12 faces) on 16 vCPUs (AMD EPYC), summing to 6.9 min.", "r²SCAN relaxation in a fixed cell, 5 runs (cell with vacuum): from 26 s (30 atoms, 45 k-points, 4 steps) to 3.7 min (60 atoms, 20 k-points, 7 steps) on 16 vCPUs, summing to 7.3 min.", "r²SCAN single point, 9 runs: from 7 s (10 atoms, 1,352 k-points) to 1.7 min (60 atoms, 42 k-points, cell with vacuum) on 16 vCPUs, summing to 5.3 min.", "Together these used 5.2 vCPU-hours.", "These runs were for 5 cuts of its faces together."]}}